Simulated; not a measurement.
{"formula": "CaNiSi", "space_group": "C2/m", "property": "relaxed structure and formation energy", "method": {"name": "r²SCAN", "program": "dft", "known_error": "On alloys and other crystals with few anions or none in our tests, it missed measured formation enthalpies by 0.05 eV per atom and volumes by 1.5% on average. Its competing phases and elements may have used any of our builds. Put on one zero, their energies agreed within 0.13 meV per atom in nine of ten, but about one magnetic run in fifty ended in another state."}, "notes": ["A learned potential took the relaxation's first steps, and DFT finished it. No distortion of lower symmetry was looked for, except any that an order of spins or orbitals brings, so the crystal may be unstable against one.", "The hull is built from a list of measured and predicted phases of these elements, in the same method. Most of those were relaxed by a learned potential and then loosely by DFT, which in a few left the potential's cell as it was.", "In our tests the cohesive energies of 22 transition metals missed by 0.4 eV per atom on average, and a compound carries its elements' errors in proportion.", "The states at the Fermi level are averaged over about 0.1 eV.", "The formation energy is relative to fcc Ca, ferromagnetic fcc Ni and diamond Si."], "values": {"formation_energy_eV_per_atom": -0.54, "energy_above_hull_meV_per_atom": 56, "cohesive_energy_eV_per_atom": 4.34, "band_gap_eV": 0.0, "states_at_fermi_level_per_eV_per_atom": 0.51, "unenhanced_sommerfeld_coefficient_mJ_per_K2_per_mol_of_atoms": 1.21, "density_g_per_cm3": 3.73, "volume_Å3_per_atom": 18.81, "magnetic_order": "none", "dimensions_of_bonding": 3, "is_polar": false, "nearest_neighbours_Å": {"Ni–Si": 2.26, "Ca–Ni": 2.8}, "neighbours": {"Ca": "6 Ni (1 at 2.80 and 5 at 3.16 to 3.56 Å), 6 Si at 3.06 to 3.42 Å and 1 Ca at 3.38 Å", "Ni": "3 Si (2 at 2.26 and 1 at 2.27 Å), 2 Ni at 2.63 Å and 6 Ca (1 at 2.80 and 5 at 3.16 to 3.56 Å)", "Si": "3 Ni (2 at 2.26 and 1 at 2.27 Å), 1 Si at 2.61 Å and 5 Ca (1 at 3.06, 2 at 3.07 and 2 at 3.11 Å) [1 more Ca at 3.42 Å]"}, "lowest_mixture_of_other_formulas": [{"formula": "CaNi3Si2", "space_group": "Imma", "share_of_atoms": 0.667, "formation_energy_eV_per_atom": -0.614, "structure_is_from": "our own calculations"}, {"formula": "Ca2Si", "space_group": "Pnma", "share_of_atoms": 0.333, "formation_energy_eV_per_atom": -0.544, "structure_is_from": "the Materials Project"}], "energy_above_that_mixture_meV_per_atom": 51}, "structure": {"cell": {"a": 10.485, "b": 4.034, "c": 7.003, "beta": 130.37}, "sites": [["Ca", "4i", 0.0598, 0, 0.3268], ["Ni", "4i", 0.2668, 0, 0.1355], ["Si", "4i", 0.3425, 0, 0.8967]], "relaxed_in": "r²SCAN", "before_relaxation": {"source": "a calculated one from the Alexandria database", "space_group": "C2/m", "cell": {"a": 10.503, "b": 4.067, "c": 7.02, "beta": 130.49}, "sites": [["Ca", "4i", 0.0608, 0, 0.3275], ["Ni", "4i", 0.2696, 0, 0.1415], ["Si", "4i", 0.344, 0, 0.8975]]}}, "notes_on_the_results": {"notes": ["The crystal lies 56 meV per atom above another structure of this formula, one built by analogy with a form of CaPdSi, in space group P2_1/c. That structure has a formation energy of −0.596 eV per atom and 18.5 Å³ per atom, and is listed with 12 atoms in its primitive cell. On its own mesh of k-points, that structure's gap is zero in r²SCAN.", "No lower state came from starting with parallel or opposed spins."]}, "run_times": {"relaxation_and_ground_state": ["The learned potential PET-OMat, first guess at the structure, which DFT may not use (6 atoms): 8 s on 4 vCPUs (Intel Xeon).", "r²SCAN single point, 8 runs (6 atoms): from 10 s (288 k-points, light settings) to 24 s (288 k-points, spin-polarised, light settings) on 4 vCPUs (Intel Xeon), summing to 2.0 min.", "r²SCAN single point, 4 runs (12 atoms, spin-polarised, light settings): from 6 s to 19 s (both of those: 144 k-points) on 16 vCPUs (Intel Xeon), summing to 45 s.", "r²SCAN relaxation (6 atoms, 360 k-points, 6 steps): 9 s on 16 vCPUs (Intel Xeon).", "r²SCAN single point with band energies (6 atoms, 400 k-points, bands at 505 k-points): 11 s on 16 vCPUs (Intel Xeon).", "Together these used 26 vCPU-minutes."]}}